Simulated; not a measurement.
{"film": "amorphous In–Ga–Zn oxide (In:Ga:Zn = 4:2:3)", "defect": "one H in an oxygen vacancy", "series": "Single H atoms in oxygen vacancies in amorphous In–Ga–Zn oxide (In:Ga:Zn = 4:2:3), from site to site", "method": "Plane-wave PAW DFT in our DFT code, at the one k-point (¼, ¼, ¼) and at the film's own fixed lattice. r²SCAN found the structures, with the middle of a smooth cutoff at 330 eV in the searches and then at 540 eV. HSE06, DD-PBE0 and HISS are single points at those structures, at 510 eV. DD-PBE0 has 1/ε∞ = 0.267 of exact exchange, by the film's calculated ε∞, and HISS is a double range-separated hybrid. An even number of electrons was relaxed without spin, and then tested for a lower magnetic state in r²SCAN, but in the hybrids only at saddles with a narrow gap. \"HSE06, relaxed\" is no single point, but has each structure converged again in HSE06. At each charge DFT relaxed starting structures about the site, and for a full shell that stayed there a learned potential proposed more. The lowest form at the site was taken, which needn't be the lowest in the cell. Where hops were searched, it then settled, step by step, into any lower minimum that it reaches with its electrons kept, either over less than 0.2 eV or, if that minimum is no hop away, by a way no higher than its lowest hop. Values are for the settled form unless they say otherwise. Only forms with the H on metal were searched, and a hydroxyl beside trapped electrons may lie lower. Further electrons count as the defect's if a metal within 4.2 Å of the H has a good share of them, so their trap may be a new bond beside it. Some starts at −1 moved metals or an O by 1 to 3 Å to make room for one, and how fast such a form arises is unknown. The learned potential followed up only the first round of those starts, and only where that gave a new or lower form. A formation energy has the Fermi level at the conduction edge, counts O from ½O₂ and H from ½H₂ at rest, and has Kumagai and Oba's correction for a charge's images. A level (q/q′) is the Fermi level at which those charges tie. Levels are counted from the same method's conduction edge in the perfect cell, with its atoms at rest, so a negative one is in the gap and a positive one in the band. That edge is at Γ, from a 2×2×2 mesh. Electrons that spread over more than a quarter of the atoms are the band's, and give no value. Atoms' shares and charges, lengths and harmonic wavenumbers are r²SCAN's. A free energy adds the ideal gas and three modes for each atom that comes or goes, and no other change in the film's vibrations or edges. To see whether the glass itself had relaxed, each full shell's form was undone, with any missing O put back in the best of up to 25 holes. A form one hop away wasn't, and may include such a gain. It's the end of one of the lowest few hops, and others may end lower. In, Ga and Zn count as bonded to O within 2.65, 2.35 and 2.5 Å, and to H within 2.45, 2.2 and 2.25. A bond to O is broken or made if it passes that by 0.15 Å on both sides. Coordinates are in Å from the O, the vacant site, the H or the middle of two H.", "film's_making": "The film is modelled by 6 cubic, periodic and stoichiometric cells of 168 atoms, with no surface and no hydrogen of their own. A learned potential cooled each from a melt, at 10 K/ps from 1,900 to 700 K, at no pressure. 2 more of this film's cells were dropped for beginning to crystallise. r²SCAN relaxed the cells to zero pressure, though a cube keeps a shear stress of about 1 GPa, and aged them: it put a vacancy (neutral, and +2) or a proton at each O, or a hydride beside each metal atom, relaxed, undid that and relaxed again, and kept any form that was over 0.04 eV lower with no O–O or metal–metal bond. A wider search can still find lower ones. A sputtered or ALD film isn't made so, and its structure may differ.", "known_errors": "At 34 sites r²SCAN's search was repeated with twice the effort and another seed. Of their 60 forms, 49 kept their energy within 0.05 eV. Seven came out lower, by up to 0.4 eV (about 30% of r²SCAN's gap), and four higher, by up to 0.75. Forms in five compositions were relaxed again in cells eight times as large, in r²SCAN at the lower cutoff and with no new search. Some bare vacancies then gave their electrons to the band, and fell by 0.4 to 1.5 eV (30% of r²SCAN's gap or more), so the small cell can hold forms that a film wouldn't. They were all three neutral ones whose filled level lay within 0.3 eV of the conduction edge, three of 13 from there to 0.7, and seven of nine at +1 within 0.6, but none of 13 deeper forms. With electrons kept at the defect, 39 levels moved by 0.05 eV (root mean square; 4% of that gap), and 81 formation energies by 0.06, but 20 others, in which more than five atoms move over 0.5 Å, by 0.18 (15%). At the same structures, 16 r²SCAN levels differed in VASP by 0.04 eV, and 40 formation energies by 0.07 (root mean squares; 3 and 5% of the gap). From each method's conduction edge, 29 levels lay on average 0.57 eV higher in r²SCAN than in the RPA with G₀W₀'s edge, and 0.40 higher in HSE06 (19 and 14% of G₀W₀'s gap). DD-PBE0's and HISS's differed from the RPA's by 2 and 5% of it (root mean squares), though their gaps are 17% wider. Those tests were made before starts that rearrange the film were added at −1. With about twice the starts, that form's energy then stayed within 0.05 eV at 11 of 16 sites, fell at two, by up to 0.7 eV (about half of r²SCAN's gap), and rose at three, by up to 0.5. In cells eight times as large, 20 forms with two electrons trapped beside one H were relaxed again too. Five of the nine whose filled level lay over r²SCAN's conduction edge or within 0.3 eV of it gave them to the band, but none of 11 deeper ones. With their electrons kept, their levels moved by 0.05 eV (root mean square; 3% of r²SCAN's gap). ", "lab_check": "We found no measured thermodynamic level or formation energy of this defect in an amorphous film, so those and their trends with composition are unchecked. In crystalline ZnO, r²SCAN makes H on an O site a shallow donor, as is observed. Five of hydrogen's harmonic wavenumbers in crystalline ZnO and In₂O₃ were 5.3% from measured ones in r²SCAN (root mean square, with the stretches' anharmonicity taken out), which just misses our bar of 5%. This defect's two were 8% low and 5% high. HSE06's gap of amorphous InGaZnO₄ is 21% under measured ones, and DD-PBE0's and HISS's are 8 to 9% over.", "cell": {"atoms": "In32 Ga16 Zn24 O96", "side_Å": 12.96, "film's_density_g/cm³": 6.04}, "site": "cell 4, site 80 (In3Zn), an O that was chosen at random, apart from its cell's others", "that_O_in_the_perfect_film": {"its_metals_(and_how_many_O_each_has)": "Zn at 1.94 Å (4 O), In at 2.12 Å (5 O), In at 2.24 Å (5 O), In at 2.28 Å (6 O)", "Bader_charge_e": -1.27, "electron's_potential_energy_over_the_mean_at_O_eV": -0.16, "atoms_within_3.5_Å_xyz": "O 0.00 0.00 0.00; Zn 0.27 -0.09 1.92; In -1.72 -1.06 -0.65; In -0.06 2.13 -0.70; In 1.48 -1.57 -0.75; O 1.88 2.14 0.22; O -0.37 -2.78 -0.64; O 2.57 -0.88 0.98; O -1.57 1.43 -2.02; O -1.60 0.86 2.33; O 1.05 -0.83 -2.70; O -3.23 0.27 -0.17; O -2.35 -1.81 1.43"}, "cell's_gap_eV": {"r²SCAN": 1.03, "HSE06": 2.09, "DD-PBE0": 2.94, "HISS": 3.02, "HSE06, relaxed": 2.14}, "calculated_static_permittivity_in_the_correction": 13.1, "charges": [{"charge": "+1", "starting_structures": "28", "hydrogen_is": "H on metal", "hydrogen": [{"nearest_O_Å": 2.646, "its_metals": "Zn at 1.62 Å (3 O), In at 2.01 Å (5 O)", "Bader_charge_e": -0.45}], "from_the_chosen_site_Å": 0.48, "film's_change": {"furthest_move": "O by 0.90 Å", "move_over_0.5_Å": "4 O, 2 In and 1 Zn", "bonds_broken": "2 In–O and 2 Zn–O", "bonds_made": "4 In–O"}, "atoms_within_3.5_Å_xyz": "H 0.00 0.00 0.00; Zn 0.35 0.14 1.58; In -1.23 -0.37 -1.55; In 1.66 -1.60 -1.12; O 0.68 -0.29 -2.54; O -1.46 1.16 1.95; O -0.24 -2.53 -1.04; O 2.70 -0.74 0.52; O -2.94 0.40 -0.61; O 1.76 2.52 -0.33; O 0.74 -1.50 2.66; Zn -2.92 0.13 1.31; O -1.39 1.80 -2.32; O -2.38 -1.67 1.63; O 1.02 1.48 2.88; In -0.10 3.19 -1.27", "H's_wavenumbers_cm⁻¹": [1642, 719, 550], "formation_energy_eV": {"r²SCAN": 2.72, "HSE06": 2.67, "DD-PBE0": 3.05, "HISS": 3.19, "HSE06, relaxed": 2.7}, "of_which_the_images'_correction_in_r²SCAN_eV": 0.09, "to_add_for_a_free_energy_eV": {"note": "Those two gases can't be in equilibrium together. In H₂, water sets a far lower potential for O, which wasn't calculated."}}, {"charge": "0", "starting_structures": "8, of which 5 gave electrons to the conduction band", "hydrogen_is": "H on metal", "hydrogen": [{"nearest_O_Å": 2.755, "its_metals": "Zn at 1.65 Å (3 O), In at 2.01 Å (4 O)", "Bader_charge_e": -0.45}], "trapped_electrons": {"of_the_highest_filled_level": "Zn with 3 O has 25% (and gains 0.34 e), In with 5 O has 15% (and gains 0.27 e)", "closest_of_those_metals": "Zn–In at 2.94 Å, against 3.29 in the perfect film"}, "from_the_chosen_site_Å": 0.42, "film's_change": {"furthest_move": "O by 2.27 Å", "move_over_0.5_Å": "3 O, 2 In and 2 Zn", "bonds_broken": "1 In–O, 1 Ga–O and 3 Zn–O", "bonds_made": "3 In–O, 1 Ga–O and 1 Zn–O"}, "trapped_electrons'_Kohn–Sham_level_eV": {"r²SCAN": -0.52, "HSE06": -1.11, "DD-PBE0": -1.91, "HISS": -1.72, "HSE06, relaxed": -1.09}, "formation_energy_eV": {"r²SCAN": 4.51, "HSE06": 4.37, "DD-PBE0": 4.39, "HISS": 4.7, "HSE06, relaxed": 4.36}}, {"charge": "−1", "starting_structures": "103, of which 74 gave electrons to the conduction band, 7 went to another place or bonding and 4 trapped their charge elsewhere in the film", "hydrogen_is": "H on metal", "hydrogen": [{"nearest_O_Å": 2.729, "its_metals": "Zn at 1.65 Å (3 O), In at 2.01 Å (4 O)", "Bader_charge_e": -0.46}], "trapped_electrons": {"of_the_highest_filled_level": "Zn with 3 O has 21% (and gains 0.50 e), In with 4 O has 18% (and gains 0.60 e)", "closest_of_those_metals": "Zn–In at 2.65 Å, against 3.29 in the perfect film"}, "from_the_chosen_site_Å": 0.4, "film's_change": {"furthest_move": "O by 2.40 Å", "move_over_0.5_Å": "5 O, 2 In and 2 Zn", "bonds_broken": "1 In–O, 1 Ga–O and 4 Zn–O", "bonds_made": "4 In–O, 1 Ga–O and 1 Zn–O"}, "atoms_within_3.5_Å_xyz": "H 0.00 0.00 0.00; Zn 0.83 -0.20 1.41; In -1.57 -0.88 -0.89; In 1.75 -1.66 -1.18; O -0.17 -2.56 -0.93; O 2.64 -0.83 0.60; O -2.18 -1.57 1.16; O 1.72 2.37 -0.22; O -2.92 0.57 -0.27; O -1.36 1.66 -2.23; O 1.03 1.14 2.77; O 1.19 -0.68 -2.95; O 0.78 -1.76 2.65; Zn -2.77 0.29 1.72; In -0.06 3.06 -1.34", "H's_wavenumbers_cm⁻¹": [1457, 843, 634], "trapped_electrons'_Kohn–Sham_level_eV": {"r²SCAN": -0.63, "HSE06": -1.28, "DD-PBE0": -2.07, "HISS": -1.85, "HSE06, relaxed": -1.32}, "formation_energy_eV": {"r²SCAN": 4.17, "HSE06": 3.72, "DD-PBE0": 3.37, "HISS": 3.62, "HSE06, relaxed": 3.68}, "of_which_the_images'_correction_in_r²SCAN_eV": 0.04, "to_add_for_a_free_energy_eV": {"note": "Those two gases can't be in equilibrium together. In H₂, water sets a far lower potential for O, which wasn't calculated."}}], "level_(+1/−1)_from_the_conduction_edge_eV": {"r²SCAN": 0.72, "HSE06": 0.53, "DD-PBE0": 0.16, "HISS": 0.22, "HSE06, relaxed": 0.49}, "stable_charge_at_the_conduction_edge,_before_any_hop": {"r²SCAN": "+1", "HSE06": "+1", "DD-PBE0": "+1", "HISS": "+1", "HSE06, relaxed": "+1"}, "those_methods_agree_on_it": true, "formation_energy_of_this_site's_vacancy_with_no_H,_before_any_settling_elsewhere,_by_charge_eV": {"+2": {"r²SCAN": 3.23, "HSE06": 3.41, "DD-PBE0": 4.19, "HISS": 4.53, "HSE06, relaxed": 3.46}, "0": {"r²SCAN": 3.69, "HSE06": 3.38, "DD-PBE0": 3.43, "HISS": 3.81, "HSE06, relaxed": 3.37}}, "energy_of_filling_it_from_H₂,_for_each_H,_with_electrons_at_the_conduction_edge_eV": {"from charge 0 to +1": {"r²SCAN": -0.97, "HSE06": -0.71, "DD-PBE0": -0.38, "HISS": -0.62, "HSE06, relaxed": -0.67}, "from charge +2 to +1": {"r²SCAN": -0.51, "HSE06": -0.74, "DD-PBE0": -1.14, "HISS": -1.34, "HSE06, relaxed": -0.76}}, "notes": ["At charge 0, in r²SCAN, the highest filled level lies over the conduction edge or within 0.6 eV of it, so in a larger cell the band may take its electrons.", "At charge −1, the film doesn't go back once the defect is undone, but in r²SCAN stays 0.80 eV over where it began."], "note_on_the_runs": "A run of rough relaxations has up to four, with the time of all and the steps of the longest.", "run_times": ["rough r²SCAN relaxations of a search, in our DFT code, 21 runs (168 atoms): 78 to 573 s each on 8 vCPUs (AMD EPYC, Intel Xeon).", "relaxations with a learned potential, and not DFT (168 atoms): 3 s on one shared H100.", "rough r²SCAN relaxations of a search, in our DFT code, 46 runs (168 atoms): 174 to 1,894 s each on 4 vCPUs (AMD EPYC, AMD EPYC 9755, Intel Xeon).", "r²SCAN relaxation and single point, in our DFT code, 4 runs (168 atoms): 203 to 619 s each on 8 vCPUs (AMD EPYC, AMD EPYC 9755).", "single points in HSE06, DD-PBE0, HISS, with the search for lower states, in our DFT code, 2 runs (168 atoms): 37 to 48 s each on one H200.", "HSE06 relaxation and single point, in our DFT code, 2 runs (168 atoms): 21 to 28 s each on one H200.", "r²SCAN force constants by finite differences, in our DFT code, 3 runs (168 atoms): 254 to 275 s each on 8 vCPUs (AMD EPYC, AMD EPYC 9755).", "single points in HSE06, DD-PBE0, HISS, with the search for lower states, in our DFT code, 2 runs (168 atoms): 40 to 179 s each on one H100.", "HSE06 relaxation and single point, in our DFT code, 2 runs (168 atoms): 23 to 67 s each on one H100.", "the molecule O₂ in each method, in our DFT code (2 atoms): 291 s on 8 vCPUs (AMD EPYC).", "the molecule H₂ in each method, in our DFT code (2 atoms): 179 s on 8 vCPUs (AMD EPYC).", "r²SCAN relaxation and single point, in our DFT code (168 atoms): 13 s on one H200.", "single points in r²SCAN, HSE06, DD-PBE0, HISS, with the search for lower states, in our DFT code (168 atoms): 120 s on one H200.", "single points in HSE06, with the search for lower states, in our DFT code (168 atoms): 39 s on one H200."]}